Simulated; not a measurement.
{"formula": "GdSiO3(OH)", "space_group": "P2_1/c", "property": "refractive index and optical absorption", "method": {"name": "r²SCAN by independent particles, moved to HSE06's gap, without excitons, local fields, phonons or spin–orbit coupling", "program": "dft", "known_error": "We have no test on magnets, and in our tests on 54 other crystals with direct gaps over 1.2 eV, it missed the refractive index measured below the gap by 3% on average."}, "notes": ["In a magnet one shift for all transitions is crude, and those within an ion's own shell, which colour many such crystals, are missing. r²SCAN misplaces the f levels of Gd, so the transitions from or to them are unreliable.", "The onsets share the error of HSE06's gap. In our tests on 19 crystals other than halides to which it gave over 6 eV, HSE06 missed the measured gap, mostly an edge of absorption, by 0.65 eV on average, and was usually too narrow.", "Coordinates of k are in the reciprocal axes of the conventional cell.", "The remaining notes are on the crystal's structure and ground state.", "The gap in r²SCAN is typically 20 to 30% too narrow, by our tests.", "r²SCAN can choose the wrong magnetic order, or give one to a crystal that really has none."], "structure": {"cell": {"a": 7.911, "b": 6.396, "c": 6.938, "beta": 113.55}, "sites": [["Gd", "4e", 0.2175, 0.1345, 0.1126], ["H", "4e", 0.452, 0.6801, 0.8735], ["Si", "4e", 0.2414, 0.6116, 0.1297], ["O", "4e", 0.0872, 0.7072, 0.5508], ["O", "4e", 0.2221, 0.0546, 0.7945], ["O", "4e", 0.2711, 0.0296, 0.4519], ["O", "4e", 0.4436, 0.7425, 0.2492]], "relaxed_in": "r²SCAN", "starting_structure": "a calculated one from the Open Quantum Materials Database"}, "values": {"refractive_index_at_long_wavelengths": 1.71, "electronic_permittivity": 2.93, "refractive_index_at_589_nm": 1.73, "refractive_index_at_589_nm_by_polarisation": {"nearly perpendicular to the bc plane": 1.7, "at 8° from c": 1.73, "along b": 1.75}, "birefringence_at_long_wavelengths": 0.049, "birefringence_at_589_nm": 0.05, "abbe_number": 71, "onset_of_direct_absorption_at_1_per_μm_eV": 6.94, "onset_above_band_gap_eV": 0.51, "onset_of_direct_absorption_at_10_per_μm_eV": 7.5, "direct_absorption_at_589_nm_per_μm": 0, "efficiency_of_an_ideal_solar_cell_0.5_μm_thick_by_direct_absorption_percent": 0.0}, "ground_state": {"method": "r²SCAN", "program": "dft", "energy_above_hull_meV_per_atom": 22, "magnetic_order": "antiferromagnetic"}, "notes_on_the_results": {"notes": ["Every transition is moved up by 1.93 eV, which makes the least direct gap 6.83 eV, as in HSE06. The band gap in HSE06 is 6.44 eV, and without phonons nothing is absorbed between the two.", "The transition across r²SCAN's least direct gap, at the zone-boundary point k = (0, 0.5, 0), is forbidden or nearly so: its Kane energy 2|p|²/m is under 0.01 eV. The first transition at that point whose mean Kane energy is 1 eV or more lies 2.28 eV higher.", "The polarisations' onsets lie close together: their spread, from where one reaches 1 per μm to where all do, is 0.02 eV.", "Up to 14 eV, the mean ε₂, smoothed by 0.1 eV, has peaks of 0.65 at 7.7 eV, 3.9 at 10.7 eV and 3.6 at 12.4 eV."]}, "run_times": {"this_property": ["HSE06 single point with band energies (28 atoms, 3×3×3 k-mesh, bands at 8 k-points, spin-polarised): 2.0 min on 16 vCPUs (Intel Xeon).", "r²SCAN single point with independent-particle optics (28 atoms, 120 k-points, 60-point k-mesh for the optics, 216 bands, k·p interpolation between the k-points, spin-polarised): 82 s on 16 vCPUs (Intel Xeon).", "r²SCAN single point with independent-particle optics (28 atoms, 120 k-points, 1 k-point for the optics, 97 empty bands, spin-polarised): 2.4 min on 16 vCPUs (Intel Xeon).", "Together these used 92 vCPU-minutes."]}}